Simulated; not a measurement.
{"formula": "Gd3NiSi2", "space_group": "Pnma", "property": "Bader charges", "method": {"name": "r²SCAN, with Bader's analysis of the density", "program": "our DFT code", "known_error": "In our tests on over 100 crystals, our DFT code's and VASP's mean charges of an element differed by 0.01 e in the median, and by about 0.3 e at most, in perchlorates, where our DFT code's match a calculation with all the electrons."}, "notes": ["Sites are numbered by element in the order of the structure's list, and are given only where an element's atoms differ by 0.05 e or more.", "A Bader charge is not an oxidation state: in a salt it's usually smaller, and in an alloy it also counts how the atoms share the space.", "Our own script averages the atoms' charges, and gives any maximum of the density on a bond between two like atoms of a non-metal or metalloid to those atoms.", "Electrons between the atoms, as in an electride, count as an atom's unless the density has a maximum there.", "The remaining notes are on the crystal's structure and ground state.", "r²SCAN can choose the wrong magnetic order in a metal."], "values": {"mean_charges_e": {"Gd": 1.38, "Ni": -0.93, "Si": -1.61}, "charges_of_unlike_sites_e": {"Gd1": 1.41, "Gd2": 1.34, "Gd3": 1.4, "Si1": -1.77, "Si2": -1.46}, "mean_basin_volumes_Å3": {"Gd": 19.9, "Ni": 18.0, "Si": 28.4}}, "structure": {"cell": {"a": 11.446, "b": 4.1, "c": 11.454}, "sites": [["Gd", "4c", 0.0582, 0.25, 0.1243], ["Gd", "4c", 0.2116, 0.25, 0.8028], ["Gd", "4c", 0.3825, 0.25, 0.0587], ["Ni", "4c", 0.1297, 0.25, 0.3668], ["Si", "4c", 0.3007, 0.25, 0.4919], ["Si", "4c", 0.4708, 0.25, 0.8146]], "relaxed_in": "r²SCAN", "starting_structure": "a measured one from the Crystallography Open Database"}, "ground_state": {"method": "r²SCAN", "program": "our DFT code", "energy_above_hull_meV_per_atom": 0, "magnetic_order": "ferromagnetic"}, "run_times": {"this_property": ["Our DFT code, r²SCAN single point with Bader charges (24 atoms, 162 k-points, spin-polarised): 3.0 min on 16 vCPUs (AMD EPYC)."]}}